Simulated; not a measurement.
{"formula": "CsNiNbO2F4", "space_group": "C2", "property": "electric field gradients and quadrupole couplings", "method": {"name": "r²SCAN+U (U = 2.4 eV on Ni)", "program": "our DFT code", "known_error": "In our tests on 74 crystals, none a known magnet or with a U, 83 quadrupole couplings lay typically 10% from the measured ones, but small ones can be far off, and in four salts with nearly degenerate d orbitals Fe's Mössbauer splittings were mostly 1.6 to 3 times too large."}, "notes": ["The gradients are for atoms at rest. Vzz is the tensor's principal value of largest size. A coupling is the size of eQVzz/h, for the isotope's tabulated quadrupole moment Q (Stone, IAEA, INDC(NDS)-0833, 2021). A site's number counts its element's sites in the structure's order.", "The gradient at Ni is less sure than the known error says. In our repeats of gradients over 0.3 × 10²¹ V/m² that passed our other checks, our DFT code's and VASP's sizes differed by over a quarter at 17 of 48 sites of Ni and 12 of 44 of Ir, against 4% of all others.", "The gradients are those of the magnetic state, whose order, uneven filling of the orbitals or slight distortion can give a site a gradient or an asymmetry that the structure's symmetry forbids. Where it makes a site's atoms differ, the largest is given. An NQR line leaves out the hyperfine field of that order, which would split it.", "The remaining notes are on the crystal's structure and ground state.", "In our tests on five chlorides and bromides, the gap in r²SCAN with a U was up to 1.5 eV too narrow. We have tested no fluoride, whose gap may be several eV too narrow.", "r²SCAN+U can choose the wrong magnetic order, or give one to a crystal that really has none."], "caution": "Some of these results are doubtful; see the notes after them.", "structure": {"cell": {"a": 10.402, "b": 10.599, "c": 7.389, "beta": 134.72}, "sites": [["Cs", "2a", 0, 0, 0], ["Cs", "2b", 0, 0.2597, 0.5], ["Ni", "4c", 0.0007, 0.6202, 0.7519], ["Nb", "4c", 0.2427, 0.3778, 0.2602], ["O", "2a", 0, 0.3072, 0], ["O", "2b", 0, 0.9089, 0.5], ["O", "4c", 0.1894, 0.4966, 0.3683], ["F", "2a", 0, 0.6928, 0], ["F", "2b", 0, 0.5535, 0.5], ["F", "4c", 0.2014, 0.4887, 1.0034], ["F", "4c", 0.202, 0.7403, 0.8903], ["F", "4c", 0.2048, 0.7433, 0.5062]], "relaxed_in": "r²SCAN+U (U = 2.4 eV on Ni)", "starting_structure": "a calculated one from the Materials Project"}, "values": {"sites": {"Cs1": {"Vzz_1e21_V_per_m2": 1.77, "asymmetry": 0.27, "isotope": "133Cs", "quadrupole_coupling_size_MHz": 0.147, "highest_NQR_line_MHz": 0.031}, "Cs2": {"Vzz_1e21_V_per_m2": 1.89, "asymmetry": 0.21, "isotope": "133Cs", "quadrupole_coupling_size_MHz": 0.157, "highest_NQR_line_MHz": 0.033}, "Ni": {"Vzz_1e21_V_per_m2": 5.39, "asymmetry": 0.05, "isotope": "61Ni", "quadrupole_coupling_size_MHz": 21.1, "highest_NQR_line_MHz": 10.6}, "Nb": {"Vzz_1e21_V_per_m2": 13.7, "asymmetry": 0.68, "Vzz_axis": "at 89° to its shortest bond (to O)", "isotope": "93Nb", "quadrupole_coupling_size_MHz": 106, "highest_NQR_line_MHz": 17.0}, "O1": {"Vzz_1e21_V_per_m2": -1.15, "asymmetry": 0.98, "isotope": "17O", "quadrupole_coupling_size_MHz": 0.709, "highest_NQR_line_MHz": 0.188}, "O2": {"Vzz_1e21_V_per_m2": 1.05, "asymmetry": 0.42, "isotope": "17O", "quadrupole_coupling_size_MHz": 0.648, "highest_NQR_line_MHz": 0.188}, "O3": {"Vzz_1e21_V_per_m2": -2.65, "asymmetry": 0.83, "isotope": "17O", "quadrupole_coupling_size_MHz": 1.64, "highest_NQR_line_MHz": 0.446}, "F1": {"Vzz_1e21_V_per_m2": 8.8, "asymmetry": 0.46}, "F2": {"Vzz_1e21_V_per_m2": 9.18, "asymmetry": 0.38}, "F3": {"Vzz_1e21_V_per_m2": 6.73, "asymmetry": 0.43}, "F4": {"Vzz_1e21_V_per_m2": 6.96, "asymmetry": 0.3}, "F5": {"Vzz_1e21_V_per_m2": 7.22, "asymmetry": 0.36}}}, "ground_state": {"method": "r²SCAN+U", "program": "our DFT code", "energy_above_hull_meV_per_atom": 2, "magnetic_order": "antiferromagnetic"}, "notes_on_the_results": {"notes": ["By Löwdin's projections, Nb's d orbitals hold 2.95 electrons, and dxy + dx²−y² − (dxz + dyz)/2 − dz² is +0.21, with z along the axis of Vzz. These counts move charge from anions to cations, so they compare only between sites with like neighbours, and to about 0.03 electron. A positive imbalance makes Vzz more positive, but uneven p orbitals, which aren't counted, often outweigh it.", "Where the asymmetry is near 1, Vzz's sign and axis say little."]}, "run_times": {"this_property": ["Our DFT code, r²SCAN+U single point with electric field gradients (36 atoms, 64 k-points, spin-polarised): 1.8 min on 16 vCPUs (Intel Xeon).", "Our DFT code, r²SCAN+U single point (36 atoms, 64 k-points, spin-polarised): 1.7 min on 16 vCPUs (Intel Xeon).", "Together these used 56 vCPU-minutes."]}}